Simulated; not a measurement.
{"formula": "NbNi4In", "space_group": "Cmcm", "property": "orbital make-up of the electronic states", "method": {"name": "r²SCAN, with Löwdin's projections of the states", "program": "our DFT code", "known_error": "In our tests on 61 crystals, our DFT code and VASP agreed within 0.05 eV on a centre and 1 point on a share nine times in ten, but another choice of orbitals often changes a share by 10 to 60% of itself, and typically moves a centre by 0.1 eV, or by 0.3 for an early metal's d and 0.7 for a metal's p."}, "notes": ["Our DFT code projects the states on free atoms' orbitals, made orthogonal by Löwdin's method, and our own script averages over energy, so counts and shares are approximate.", "A shell's centre is the mean energy of the middle 80% of its filled states, over all its element's atoms, and its marks are the means around their 10% and 90% points. Its count includes its share of the bonds, so a formally empty shell has one too.", "Energies are from the Fermi level, and states are counted down to −12 eV, or −17 for Nb 4d, In 5s and In 5p. A shell may have gaps between its marks, so its centre is a mean and needn't be a level. Weight in a distant band can pull a mark far out, and the centre too.", "Densities of states are of both spins, and are converged to about 5%, except beside narrow peaks and in dips. Those at the Fermi level are averaged over about 0.1 eV, so beside a steep edge they take in its tail.", "The rest of the states lies in shells that aren't named, such as most elements' outer s, or in no orbital, as between the atoms. Most metals' empty p shells aren't projected on, so their neighbours' counts and shares take in part of that weight.", "These states are calculated without spin–orbit coupling, which would split In 5p."], "structure": {"cell": {"a": 3.653, "b": 17.586, "c": 5.083}, "sites": [["Nb", "4c", 0, 0.4219, 0.25], ["Ni", "4a", 0, 0, 0], ["Ni", "4c", 0, 0.5685, 0.25], ["Ni", "8f", 0, 0.1405, 0.0093], ["In", "4c", 0, 0.7302, 0.25]], "relaxed_in": "r²SCAN", "starting_structure": "a calculated one from the Alexandria database"}, "values": {"filled_shells": {"Nb 4d": {"electrons_per_atom": 4.3, "centre_eV": -3.48, "lower_mark_eV": -5.4, "upper_mark_eV": -1.2}, "Ni 3d": {"electrons_per_atom": 8.8, "centre_eV": -2.32, "lower_mark_eV": -4.0, "upper_mark_eV": -1.0}, "In 5s": {"electrons_per_atom": 1.2, "centre_eV": -5.95, "lower_mark_eV": -8.9, "upper_mark_eV": -2.2}, "In 5p": {"electrons_per_atom": 2.3, "centre_eV": -3.56, "lower_mark_eV": -7.4, "upper_mark_eV": -0.8}}, "states_at_the_fermi_level_per_eV_per_atom": 0.28, "mean_states_per_eV_per_atom_in_ranges_from_the_fermi_level": {"−1.5 to 0 eV": 1.1, "−0.3 to 0 eV": 0.31, "0 to 0.3 eV": 0.35, "0 to 1.5 eV": 0.74}, "shares_at_the_fermi_level_percent": {"Ni 3d": 52, "Nb 4d": 16, "In 5p": 16, "In 5s": 1, "the rest": 14}, "states_at_the_fermi_level_per_eV_per_atom_of_its_element": {"Nb 4d": 0.27, "Ni 3d": 0.22, "In 5s": 0.02, "In 5p": 0.26}}, "ground_state": {"method": "r²SCAN", "program": "our DFT code", "energy_above_hull_meV_per_atom": 56, "magnetic_order": "none"}, "notes_on_the_results": {"notes": ["Within 1.5 eV of the Fermi level the density of states, per eV and atom and averaged over about 0.1 eV, is highest (2.15) at the lower end of that range. Within 1.5 eV of the Fermi level it is lowest (0.28) at the Fermi level."]}, "run_times": {"this_property": ["Our DFT code, r²SCAN single point with density of states (12 atoms, 700 k-points, 4,212-point k-mesh for the density of states): 67 s on 16 vCPUs (AMD EPYC)."]}}